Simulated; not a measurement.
{"molecule": "AsClBr2", "what": "The cross section and rate for the ionisation of dibromochloroarsine by electrons, with its polarisability, in the gas", "formula": "AsBr2Cl", "about": "Each species is calculated as one molecule in vacuum, in its lowest form found. Molecules are chosen to fill series, and some have never been made.", "series": ["The ions of MClBr2, in the gas", "The ions of AsBr2X, in the gas", "The ions of AsClX2, in the gas", "The ions of AsCl₃₋ₙBrₙ, in the gas", "The ions of AsClBrₙ, in the gas"], "method": {"structure": "The lowest form found of the neutral, a singlet, from starts that the learned potential OrbMol-v2 proposed. It was relaxed in ωB97X-D3(BJ), in PySCF.", "cross_section": "The binary-encounter-Bethe (BEB) model of Kim and Rudd (Phys. Rev. A 50, 3954), a formula with no fitted constant, on the binding and kinetic energies of Hartree–Fock orbitals from PySCF 2.15.1. Those are in def2-TZVP. The level with the largest share (93%) of the orbital that ωB97X-D3(BJ)'s ion lacks is moved to ωB97M-V's vertical ionisation energy, as is any that lies above that, and the others keep Hartree–Fock's energies, which are often too deep. The rates depend strongly on those levels, so they're rougher than the peak. It's the total over all the ions that a collision gives, but leaves out excitation followed by autoionisation. Orbitals of like energies are listed together. Atoms beyond Ne have that basis uncontracted, and SBKJC core potentials, after Huo and Kim (Chem. Phys. Lett. 319, 576). Ionisation from those cores is left out.", "on_G₀W₀'s_levels": "The same sum, on ωB97X-D3(BJ)'s orbitals in that basis, with their binding energies from PySCF's G₀W₀ (density-fitted, by analytic continuation), and with no level moved. Each estimates a band of the photoelectron spectrum, without spin–orbit coupling, though beyond about 20 eV a real band often breaks up into satellites. Levels that DFT puts deeper than 40 eV only keep DFT's energies, and are marked so. A level's make-up is Löwdin's, in the free atoms' orbitals.", "dipole_and_polarisability": "ωB97M-V without its VV10 term, in PySCF, with all electrons in x2c-TZVPPall and diffuse functions. The polarisability is the electronic part alone, from the dipole in small static fields."}, "checks_against_measurements": ["On 13 measured peak cross sections of main-group molecules (etchants, CO2 and halides of Si, Ga, Ge and Sn), BEB on Hartree–Fock's levels is off by a mean of 1.54 Å² (20.6%), and it misses the limits that were set beforehand (20% in values, 50% in their differences, and 85% of those with the right sign). Its mean signed error is -9.8%, and its largest is 3.71 Å². Its differences between related molecules are 38% off, and 10 of the 11 that are clearly not zero have the right sign. On those 13, BEB on G₀W₀'s levels is off by 22.7%, and misses the limits too. On 7 more (alcohols, oxides of nitrogen and C2H2), which are too few to judge, the two are off by 12.5% and 20.6%, or 16.1% and 19.5% with a rough value for SiMe4.", "The rates, and the cross sections away from the peak, aren't checked.", "On 240 measured photoelectron bands up to 20 eV, of 50 small closed-shell molecules with no metal (matched in order), G₀W₀ is off by a mean of 0.24 eV (1.6%) and at most 1.0 eV, which passes the limit of 3% that was set beforehand. On 58 measured first bands of closed shells, many with heavy atoms, G₀W₀ is off by a mean of 0.15 eV (1.3%) and at most 0.5 eV, which passes the limit of 3% that was set beforehand. Radicals' aren't checked.", "On 16 measured polarisabilities (of hydrides, halides, three metallocenes and OsO4), ωB97M-V is off by a mean of 0.31 Å³ (3.6%), which passes the limit of 6% that was set beforehand, as do its trends. It had no case like this one, so this counts as unchecked."], "vertical_ionisation_energy_eV": {"ωB97M-V": 10.25, "PBE0-D3(BJ)": 10.1, "r²SCAN-D4": 10.02, "B2GP-PLYP-D3(BJ)": 10.19, "CCSD(T)": 10.25}, "Hartree–Fock_orbitals_[binding_eV,kinetic_eV,electrons]": [[10.6, 19.4, 2, "moved to the ionisation energy"], [11.4, 19.4, 2], [11.8, 20.0, 4], [12.7, 18.6, 2], [13.0, 21.0, 2], [14.3, 17.6, 2], [14.8, 17.5, 2], [15.2, 19.4, 2], [21.6, 14.6, 2], [28.4, 13.4, 2], [29.0, 13.2, 2], [30.9, 12.0, 2]], "BEB_cross_section_Å²": {"12 eV": 0.411, "15 eV": 2.38, "20 eV": 6.11, "30 eV": 10.6, "50 eV": 13.8, "70 eV": 14.1, "100 eV": 13.2, "200 eV": 9.94, "500 eV": 5.58, "1000 eV": 3.31}, "its_peak": {"eV": 64, "Å²": 14.1}, "BEB_rate_coefficient_for_Maxwellian_electrons_m³_per_s": {"kT = 2 eV": {"value": 3.4e-16, "with_the_methods'_highest_and_lowest_ionisation_energies": [3.4e-16, 3.6e-16]}, "kT = 3 eV": {"value": 3.1e-15, "with_the_methods'_highest_and_lowest_ionisation_energies": [3.1e-15, 3.2e-15]}, "kT = 5 eV": {"value": 2.1e-14, "with_the_methods'_highest_and_lowest_ionisation_energies": [2.1e-14, 2.1e-14]}, "kT = 10 eV": {"value": 1.1e-13, "with_the_methods'_highest_and_lowest_ionisation_energies": [1.1e-13, 1.1e-13]}}, "on_G₀W₀'s_levels": {"G₀W₀_levels_[binding_eV,kinetic_eV,electrons,make-up]": [[10.3, 20.0, 2, "53% Br 4p"], [10.7, 19.7, 2, "98% Br 4p"], [11.1, 20.5, 4, "76% Br 4p, 22% Cl 3p"], [11.9, 18.9, 2, "65% Br 4p, 31% Cl 3p"], [12.2, 21.1, 2, "60% Cl 3p, 37% Br 4p"], [13.4, 16.7, 2, "39% Cl 3p, 28% Br 4p"], [14.0, 17.2, 2, "50% Br 4p, 26% As 4p"], [14.3, 19.4, 2, "45% Cl 3p, 24% Br 4p"], [19.5, 14.9, 2, "47% As 4s"], [24.7, 13.8, 4, "71% Br 4s"], [26.3, 11.3, 2, "45% Cl 3s, 24% Br 4s"]], "BEB_cross_section_Å²": {"12 eV": 0.681, "15 eV": 3.22, "20 eV": 7.29, "30 eV": 12.2, "50 eV": 15.5, "70 eV": 15.7, "100 eV": 14.6, "200 eV": 10.9, "500 eV": 6.05, "1000 eV": 3.59}, "its_peak": {"eV": 62, "Å²": 15.8}, "BEB_rate_coefficient_for_Maxwellian_electrons_m³_per_s": {"kT = 2 eV": 4.6e-16, "kT = 3 eV": 3.9e-15, "kT = 5 eV": 2.5e-14, "kT = 10 eV": 1.2e-13}, "agreement": "Its first level, at 10.34 eV, is within 1% of ωB97M-V's vertical ionisation energy without its spin–orbit shift. Its peak is 12% above that on Hartree–Fock's levels, and its rate at kT = 3 eV is 28% above theirs."}, "in_ωB97M-V": {"dipole_moment_D": 1.4, "mean_polarisability_Å³": 13.5}, "atoms_in_ωB97X-D3(BJ)_Å": "As 0.000 0.000 0.000; Cl 0.052 1.472 -1.577; Br 1.380 1.062 1.522; Br 1.509 -1.514 -0.883", "run_times": ["ωB97X-D3(BJ) relaxations of a neutral species, with its vibrations, and its single points in four functionals and with spin–orbit coupling, and its ions at that structure, its Hartree–Fock orbitals and its dipole in small fields, in PySCF (4 atoms): 677 s on 4 vCPUs (AMD EPYC).", "ωB97X-D3(BJ) single points of a neutral and its cation, with the neutral's Hartree–Fock orbitals and G0W0 levels, in PySCF (4 atoms): 105 s on 4 vCPUs (AMD EPYC)."]}